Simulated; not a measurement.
{"formula": "Y2SnS4", "space_group": "Fd-3m", "property": "relaxed structure and formation energy", "method": {"name": "r²SCAN+rVV10", "program": "dft"}, "notes": ["A learned potential took the relaxation's first steps, and DFT finished it. No distortion of lower symmetry was looked for, except any that an order of spins or orbitals brings, so the crystal may be unstable against one.", "The values with spin–orbit coupling rest on a further run, with no atom moved. All the others leave it out.", "The hull is built from a list of measured and predicted phases of these elements, in the same method. Most of those were relaxed by a learned potential and then loosely by DFT, which in a few left the potential's cell as it was.", "In our tests the cohesive energies of 22 transition metals missed by 0.4 eV per atom on average, and a compound carries its elements' errors in proportion.", "Our list of phases has no other structure of this formula, so none was compared.", "The gap in r²SCAN+rVV10 is typically 20 to 30% too narrow, by our tests."], "structure": {"origin_choice": 2, "cell": {"a": 11.499}, "sites": [["Y", "16c", 0, 0, 0], ["Sn", "8b", 0.375, 0.375, 0.375], ["S", "32e", 0.2379, 0.2379, 0.2379]], "relaxed_in": "r²SCAN+rVV10", "before_relaxation": {"source": "a calculated one from the Alexandria database", "space_group": "Fd-3m", "origin_choice": 2, "cell": {"a": 11.594}, "sites": [["Y", "16c", 0, 0, 0], ["Sn", "8b", 0.375, 0.375, 0.375], ["S", "32e", 0.2375, 0.2375, 0.2375]]}}, "values": {"formation_energy_eV_per_atom": -1.789, "energy_above_hull_meV_per_atom": 93, "cohesive_energy_eV_per_atom": 5.28, "band_gap_eV": 1.47, "gap_is_direct": false, "least_direct_gap_eV": 1.63, "density_g_per_cm3": 3.71, "volume_Å3_per_atom": 27.15, "magnetic_order": "none", "formation_energy_with_spin_orbit_eV_per_atom": -1.786, "band_gap_with_spin_orbit_eV": 1.47, "least_direct_gap_with_spin_orbit_eV": 1.59, "dimensions_of_bonding": 3, "is_polar": false, "nearest_neighbours_Å": {"Sn–S": 2.73, "Y–S": 2.74}, "neighbours": {"Y": "6 S at 2.74 Å [YS₆ octahedron, angles 84 to 96°]", "Sn": "4 S at 2.73 Å [SnS₄ tetrahedron]", "S": "1 Sn at 2.73 Å and 3 Y at 2.74 Å"}, "lowest_mixture_of_other_formulas": [{"formula": "Y2S3", "space_group": "Pnma", "share_of_atoms": 0.714, "formation_energy_eV_per_atom": -2.427, "structure_is_from": "the Materials Project"}, {"formula": "SnS", "space_group": "Pnma", "share_of_atoms": 0.286, "formation_energy_eV_per_atom": -0.522, "structure_is_from": "the Materials Project"}], "energy_above_that_mixture_meV_per_atom": 93}, "notes_on_the_results": {"notes": ["Through its 6 S, Y shares edges with 6 Y, and corners with 6 Sn. Through its 4 S, Sn shares corners with 12 Y.", "The formation energy is relative to hcp Y (ferromagnetic in r²SCAN+rVV10, unlike the real metal; the moments lower that metal by about 40 meV per Y atom), grey Sn and orthorhombic S₈.", "The Y₂S₃ in the mixture lies 10 meV per atom below a measured form, which is in space group P2_1/m (COD 4030479).", "No moments survive from a start with parallel spins.", "The band gap is indirect, from W to Γ. The least direct gap lies at a point near k = (1, 0.24, 0.24). Here k is in the reciprocal axes of the conventional cell."], "on_the_method": {"known_error": "On compounds with a large volume per atom in our tests, it missed measured formation enthalpies by 0.06 eV per atom and volumes by 1.7% on average. Its competing phases and elements may have used any of our builds. Put on one zero, their energies agreed within 0.13 meV per atom in nine of ten, but about one magnetic run in fifty ended in another state."}}, "run_times": {"relaxation_and_ground_state": ["The learned potential PET-MAD, first guess at the structure, which DFT may not use (14 atoms): 9 s on 4 vCPUs (Intel Xeon).", "r²SCAN+rVV10 single point, 3 runs (14 atoms): from 6 s (16 k-points) to 11 s (5×5×5 k-mesh) on 4 vCPUs (AMD EPYC), summing to 27 s.", "r²SCAN+rVV10 relaxation (14 atoms, 3×3×3 k-mesh, 4 steps): 10 s on 4 vCPUs (AMD EPYC).", "r²SCAN+rVV10 single point with band energies, 4 runs (14 atoms, 3×3×3 k-mesh): from 11 s (bands at 13 k-points) to 14 s (bands at 22 k-points) on 4 vCPUs (AMD EPYC), summing to 48 s.", "r²SCAN+rVV10+SOC single point with band energies (14 atoms, 16 k-points, bands at 11 k-points): 8 s on 16 vCPUs (AMD EPYC).", "Together these used 8.4 vCPU-minutes."]}}